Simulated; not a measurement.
{"formula": "Ag4SiTe5", "space_group": "I4", "property": "band gap", "method": {"name": "HSE06, without phonons or spin–orbit coupling, but for the values that name the coupling", "program": "dft", "known_error": "In our tests HSE06 closed several narrow gaps, of up to 0.3 eV, and an optical one of 0.75 eV. A zero can also be false where the real crystal has a lower symmetry."}, "notes": ["The calculation keeps the crystal's symmetry, so it could miss a gap that needs orbitals or charges to order, or atoms to pair."], "structure": {"cell": {"a": 9.194, "c": 5.798}, "sites": [["Ag", "8c", 0.1077, 0.2913, 0], ["Si", "2a", 0, 0, 0.4578], ["Te", "2a", 0, 0, 0.0127], ["Te", "8c", 0.0765, 0.2846, 0.5021]], "relaxed_in": "r²SCAN+rVV10", "starting_structure": "a calculated one from the Alexandria database"}, "values": {"band_gap_eV": 0.0, "band_gap_with_spin_orbit_eV": 0.0}, "ground_state": {"method": "r²SCAN+rVV10", "program": "dft", "energy_above_hull_meV_per_atom": 59, "band_gap_eV": 0.0, "band_gap_with_spin_orbit_eV": 0.0, "magnetic_order": "none"}, "notes_on_the_results": {"notes": ["When HSE06 is made self-consistent with spin–orbit coupling, there is still no gap."]}, "run_times": {"this_property": ["HSE06 single point with band energies (10 atoms, 81 k-points, bands at 8 k-points): 51 s on 16 vCPUs (Intel Xeon).", "HSE06 single point (10 atoms, 81 k-points): 50 s on 16 vCPUs (Intel Xeon).", "r²SCAN+SOC single point with band energies (10 atoms, 108 k-points, with a search for the band edges over many further k-points): 56 s on 16 vCPUs (Intel Xeon).", "HSE06+SOC single point with band energies (10 atoms, 81 k-points, bands at 3 k-points): 7.3 min on 32 vCPUs (Intel Xeon).", "r²SCAN single point, 2 runs (10 atoms): 8 s (45 k-points) and 35 s (360 k-points) on 4 vCPUs (Intel Xeon).", "r²SCAN single point with band energies (10 atoms, 180 k-points, bands at 125 k-points): 15 s on 16 vCPUs (AMD EPYC).", "Together these used 4.7 vCPU-hours."]}}